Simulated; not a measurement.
{"formula": "PdPtCu14", "space_group": "Amm2", "property": "orbital make-up of the electronic states", "method": {"name": "r²SCAN, with Löwdin's projections of the states", "program": "our DFT code", "known_error": "In our tests on 61 crystals, our DFT code and VASP agreed within 0.05 eV on a centre and 1 point on a share nine times in ten, but another choice of orbitals often changes a share by 10 to 60% of itself, and typically moves a centre by 0.1 eV, or by 0.3 for an early metal's d and 0.7 for a metal's p."}, "notes": ["Our DFT code projects the states on free atoms' orbitals, made orthogonal by Löwdin's method, and our own script averages over energy, so counts and shares are approximate.", "A shell's centre is the mean energy of the middle 80% of its filled states, over all its element's atoms, and its marks are the means around their 10% and 90% points. Its count includes its share of the bonds, so a formally empty shell has one too.", "Energies are from the Fermi level, and states are counted down to −12 eV. A shell may have gaps between its marks, so its centre is a mean and needn't be a level. Weight in a distant band can pull a mark far out, and the centre too.", "Densities of states are of both spins, and are converged to about 5%, except beside narrow peaks and in dips. Those at the Fermi level are averaged over about 0.1 eV, so beside a steep edge they take in its tail.", "These states are calculated without spin–orbit coupling, which would split Pt 5d."], "caution": "Some of these results are doubtful; see the notes after them.", "values": {"filled_shells": {"Pd 4d": {"electrons_per_atom": 9.5, "centre_eV": -3.2, "lower_mark_eV": -5.5, "upper_mark_eV": -1.1}, "Pt 5d": {"electrons_per_atom": 9.2, "centre_eV": -3.46, "lower_mark_eV": -5.6, "upper_mark_eV": -1.0}, "Cu 3d": {"electrons_per_atom": 9.8, "centre_eV": -2.85, "lower_mark_eV": -4.5, "upper_mark_eV": -1.6}}, "states_at_the_fermi_level_per_eV_per_atom": 0.31, "mean_states_per_eV_per_atom_in_ranges_from_the_fermi_level": {"−1.5 to 0 eV": 0.7, "−0.3 to 0 eV": 0.34, "0 to 0.3 eV": 0.32, "0 to 1.5 eV": 0.27}, "shares_at_the_fermi_level_percent": {"Cu 3d": 30, "Pt 5d": 7, "Pd 4d": 6, "the rest": 57}, "states_at_the_fermi_level_per_eV_per_atom_of_its_element": {"Pd 4d": 0.29, "Pt 5d": 0.34, "Cu 3d": 0.11}}, "structure": {"cell": {"a": 8.331, "b": 5.285, "c": 8.737}, "sites": [["Pd", "2a", 0, 0, 0], ["Pt", "2a", 0, 0, 0.4995], ["Cu", "2b", 0.5, 0, 0.1509], ["Cu", "2b", 0.5, 0, 0.6509], ["Cu", "4c", 0.2534, 0, 0.322], ["Cu", "4c", 0.2546, 0, 0.8223], ["Cu", "4d", 0, 0.2493, 0.7489], ["Cu", "4e", 0.5, 0.2497, 0.3989], ["Cu", "8f", 0.2587, 0.2499, 0.5747]], "relaxed_in": "r²SCAN", "starting_structure": "a calculated one from the Alexandria database"}, "ground_state": {"method": "r²SCAN", "program": "our DFT code", "energy_above_hull_meV_per_atom": 33, "magnetic_order": "none"}, "notes_on_the_results": {"notes": ["Within 1.5 eV of the Fermi level the density of states, per eV and atom and averaged over about 0.1 eV, is highest (1.94) at the lower end of that range. Within 1.5 eV of the Fermi level it is lowest (0.23) at +0.80 eV.", "The rest of the states lies in shells that aren't named, such as most elements' outer s, or in no orbital, as between the atoms. At the Fermi level it is so large that the named shells are a poor description. Most metals' empty p shells aren't projected on, so their neighbours' counts and shares take in part of that weight."]}, "run_times": {"this_property": ["Our DFT code, r²SCAN single point with density of states (16 atoms, 320 k-points, 1,800-point k-mesh for the density of states): 3.5 min on 16 vCPUs (Intel Xeon)."]}}